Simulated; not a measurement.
{"formula": "TiIr3Ga2", "space_group": "P4/mmm", "property": "orbital make-up of the electronic states", "method": {"name": "r²SCAN, with Löwdin's projections of the states", "program": "our DFT code", "known_error": "In our tests on 61 crystals, our DFT code and VASP agreed within 0.05 eV on a centre and 1 point on a share nine times in ten, but another choice of orbitals often changes a share by 10 to 60% of itself, and typically moves a centre by 0.1 eV, or by 0.3 for an early metal's d and 0.7 for a metal's p."}, "notes": ["Our DFT code projects the states on free atoms' orbitals, made orthogonal by Löwdin's method, and our own script averages over energy, so counts and shares are approximate.", "A shell's centre is the mean energy of the middle 80% of its filled states, over all its element's atoms, and its marks are the means around their 10% and 90% points. Its count includes its share of the bonds, so a formally empty shell has one too.", "Energies are from the Fermi level, and states are counted down to −12 eV, or −17 for Ti 3d, Ga 4s and Ga 4p. A shell may have gaps between its marks, so its centre is a mean and needn't be a level. Weight in a distant band can pull a mark far out, and the centre too.", "Densities of states are of both spins, and are converged to about 5%, except beside narrow peaks and in dips. Those at the Fermi level are averaged over about 0.1 eV, so beside a steep edge they take in its tail.", "The rest of the states lies in shells that aren't named, such as most elements' outer s, or in no orbital, as between the atoms. Most metals' empty p shells aren't projected on, so their neighbours' counts and shares take in part of that weight.", "These states are calculated without spin–orbit coupling, which would split Ir 5d."], "structure": {"cell": {"a": 2.926, "c": 9.941}, "sites": [["Ti", "1a", 0, 0, 0], ["Ir", "1d", 0.5, 0.5, 0.5], ["Ir", "2h", 0.5, 0.5, 0.1779], ["Ga", "2g", 0, 0, 0.3384]], "relaxed_in": "r²SCAN", "starting_structure": "a calculated one from the Alexandria database"}, "values": {"filled_shells": {"Ti 3d": {"electrons_per_atom": 2.7, "centre_eV": -2.79, "lower_mark_eV": -5.1, "upper_mark_eV": -0.5}, "Ir 5d": {"electrons_per_atom": 8.1, "centre_eV": -3.34, "lower_mark_eV": -5.8, "upper_mark_eV": -1.4}, "Ga 4s": {"electrons_per_atom": 1.0, "centre_eV": -8.45, "lower_mark_eV": -11.1, "upper_mark_eV": -4.2}, "Ga 4p": {"electrons_per_atom": 2.2, "centre_eV": -5.22, "lower_mark_eV": -9.4, "upper_mark_eV": -1.7}}, "states_at_the_fermi_level_per_eV_per_atom": 0.3, "mean_states_per_eV_per_atom_in_ranges_from_the_fermi_level": {"−1.5 to 0 eV": 0.46, "−0.3 to 0 eV": 0.29, "0 to 0.3 eV": 0.41, "0 to 1.5 eV": 0.58}, "shares_at_the_fermi_level_percent": {"Ti 3d": 43, "Ir 5d": 38, "Ga 4p": 9, "Ga 4s": 2, "the rest": 8}, "states_at_the_fermi_level_per_eV_per_atom_of_its_element": {"Ti 3d": 0.77, "Ir 5d": 0.23, "Ga 4s": 0.017, "Ga 4p": 0.076}}, "ground_state": {"method": "r²SCAN", "program": "our DFT code", "energy_above_hull_meV_per_atom": 82, "magnetic_order": "none"}, "notes_on_the_results": {"notes": ["Within 1.5 eV of the Fermi level the density of states, per eV and atom and averaged over about 0.1 eV, is highest (0.85) at +1.20 eV. Within 1.5 eV of the Fermi level it is lowest (0.29) at −0.10 eV."]}, "run_times": {"this_property": ["Our DFT code, r²SCAN single point with density of states (6 atoms, 576 k-points, 3,388-point k-mesh for the density of states): 36 s on 4 vCPUs (AMD EPYC)."]}}